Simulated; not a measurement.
{"formula": "YIrGa2", "space_group": "Cmcm", "property": "Bader charges", "method": {"name": "r²SCAN, with Bader's analysis of the density", "program": "our DFT code", "known_error": "In our tests on over 100 crystals, our DFT code's and VASP's mean charges of an element differed by 0.01 e in the median, and by about 0.3 e at most, in perchlorates, where our DFT code's match a calculation with all the electrons."}, "notes": ["A Bader charge is not an oxidation state: in a salt it's usually smaller, and in an alloy it also counts how the atoms share the space.", "Our own script averages the atoms' charges, and gives any maximum of the density on a bond between two like atoms of a non-metal or metalloid to those atoms.", "Electrons between the atoms, as in an electride, count as an atom's unless the density has a maximum there.", "The values leave out spin–orbit coupling."], "values": {"mean_charges_e": {"Y": 1.73, "Ir": -1.71, "Ga": -0.01}, "mean_basin_volumes_Å3": {"Y": 15.0, "Ir": 24.6, "Ga": 16.7}}, "structure": {"cell": {"a": 4.276, "b": 10.165, "c": 6.725}, "sites": [["Y", "4c", 0, 0.0799, 0.25], ["Ir", "4c", 0, 0.7947, 0.25], ["Ga", "8f", 0, 0.3613, 0.0547]], "relaxed_in": "r²SCAN", "starting_structure": "a calculated one from the Open Quantum Materials Database"}, "ground_state": {"method": "r²SCAN", "program": "our DFT code", "energy_above_hull_meV_per_atom": 18, "magnetic_order": "none"}, "run_times": {"this_property": ["Our DFT code, r²SCAN single point with Bader charges (8 atoms, 600 k-points): 28 s on 4 vCPUs (AMD EPYC)."]}}